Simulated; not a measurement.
{"fragment": "N", "formula": "N", "face": "η₂-CuAl(001)", "about": "Part of a network of reactions for the thermal atomic layer deposition of CuAl on itself. The slab was cut from the crystal at rev-vdW-DF2's lattice (a = 12.064, b = 4.085, c = 6.914 Å), and is 11.3 Å thick, with its lowest 70% of atoms held and Al and Cu outermost. That cell is monoclinic, with β = 124.9°. In rev-vdW-DF2 it had the lowest surface energy of 43 endings of 6 low-index faces that aren't polar, each in its smallest cell, at chemical potentials midway between those of the film's equilibria with its two neighbouring solids. In rev-vdW-DF2's tests of this slab with Cl, CO and an adatom, a finer k-mesh than the energies' moved an energy of adsorption by up to 0.02 eV (1.6%), a wider cell (where the site was the same) by 0.01 eV (1.1%), and more held layers by 0.05 eV (3.6%), where the percentages are of those energies' mean size. The film is taken to be this form of the crystal, though it may grow in another, or be amorphous.", "method": "Plane-wave PAW DFT. rev-vdW-DF2 made the structures and vibrations, from starts that learned potentials proposed, and r²SCAN+rVV10, optB88-vdW and RPBE are single points on those structures. optB88-vdW is close kin to rev-vdW-DF2, so their agreement shows little, and RPBE has no dispersion, so it binds large fragments too weakly. A star marks what is adsorbed. Each fragment is alone in its cell on a clean face, where a film that grows is crowded and rough. Energies are electronic, with no zero-point energy unless they say so. The slab is Al60Cu55, with its lowest 80 atoms held, in a cell of 1.23 nm² by 25 Å, with a dipole correction. Its k-mesh is 2×2 shifted for structures and 3×3 shifted for energies, which are extrapolated from a Gaussian smearing of 0.2 eV. Each energy had a search for lower electronic states. rev-vdW-DF2's also tested for a magnet, and the other methods have spin only where it found one. Free molecules and solids were relaxed in rev-vdW-DF2 too, in cells and meshes of their own, and each method has one cutoff for them and the slab. Atoms count as bonded within 1.22 times the sum of their covalent radii plus 0.1 Å, and hollows of different stacking aren't told apart. Wavenumbers are with the slab held still, so by the reduced mass the stretch of a bond to one of its atoms is too low, by up to about half where that atom is much the lighter.", "search": "The learned potential PET-MAD relaxed 32 starts, which were made by docking it at random sites. Another learned potential relaxed 48 more starts. DFT relaxed 2 of the proposed structures.", "known_errors": ["Against 9 binding energies of H, O and small molecules on Ru, Rh and Ir, derived from measurements, the mean absolute error was 0.33 eV (29% of the mean size) in rev-vdW-DF2, 0.49 (43%) in r²SCAN+rVV10, 0.33 (29%) in optB88-vdW and 0.29 (25%) in RPBE. In rev-vdW-DF2, all of them were too strong. RPBE's error is mostly that of NH₃ and two alkanes, which it binds too weakly or not at all. In rev-vdW-DF2, 7 differences between them of over 0.2 eV (0.61 on average) were 25% off, and 100% had the right sign. So rev-vdW-DF2 missed our pass mark (0.2 eV and 25%, with differences under 50% off and 85% right in sign). Trends between faces are barely tested. No measured case had a halogen, a precursor or a large ligand, or was on Mo or a compound.", "A random 75 early fragments were searched again, about three times as hard and from another seed. In rev-vdW-DF2 that found a state over 0.1 eV lower (3% of a mean formation energy) in 6 of them, by at most 0.8 eV. The larger ones among them had had about 50 to 65 starts on PET-MAD, where later ones have 112."], "formation_energy_eV": {"reaction": "NH3(g) → N* + 1.5 H2(g)", "rev-vdW-DF2": 0.39, "r²SCAN+rVV10": 0.44, "optB88-vdW": 0.23, "RPBE": 0.77, "range": "0.54 eV, 118% of their mean size (0.21 eV without RPBE)", "signs": "agree"}, "in_rev-vdW-DF2": {"bonded": "N to 2 Al and 2 Cu", "bonds_to_the_slab_Å": {"N1–Al(s)": [1.81, 1.81], "N1–Cu(s)": [2.15, 2.15]}, "bader_charge_e": -1.95, "work_function_eV": {"clean": 4.09, "with_it": 4.21}, "d_band_centre_of_the_bonded_atoms_when_clean_eV": -3.45, "largest_move_of_a_slab_atom_Å": 0.36, "wavenumbers_cm-1": "262 395 725", "poses_and_their_eV_above_it_on_the_structures_mesh": [["N to 2 Al and 2 Cu", 0.0], ["N to 3 Al and 1 Cu", 0.23]], "structure_Å": "N1 0.00 0.00 0.82; Al(s) -0.82 -1.40 0.02; Cu(s) -1.70 1.02 -0.03; Cu(s) 1.71 -0.99 -0.03; Al(s) 0.84 1.43 0.09"}, "run_times": ["a search for a fragment's poses with the learned potential PET-MAD (116 atoms): 93 s on 16 vCPUs (AMD EPYC).", "relaxations with a learned potential, and not DFT (116 atoms): 5 s on one shared H100.", "rev-vdW-DF2 relaxation of a slab, 3 runs (115 to 116 atoms): 93 to 205 s each on 16 vCPUs (AMD EPYC, Intel Xeon).", "rev-vdW-DF2 single point on a slab, with a search for lower electronic states, 3 runs (115 to 116 atoms): 31 to 653 s each on 16 vCPUs (AMD EPYC, Intel Xeon).", "r²SCAN+rVV10 single point on a slab, with a search for lower electronic states, 2 runs (115 to 116 atoms): 412 to 564 s each on 16 vCPUs (Intel Xeon).", "optB88-vdW single point on a slab, with a search for lower electronic states, 2 runs (115 to 116 atoms): 45 to 67 s each on 16 vCPUs (AMD EPYC).", "RPBE single point on a slab, with a search for lower electronic states, 2 runs (115 to 116 atoms): 39 to 65 s each on 16 vCPUs (AMD EPYC).", "rev-vdW-DF2 force constants of an adsorbate by finite differences in the DFT code (116 atoms): 109 s on 16 vCPUs (AMD EPYC)."]}